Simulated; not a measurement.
{"material": "rutile TiO₂ with 2 Al for Ti and 1 O vacancy in 16 formula units, in the lowest arrangement found, as a (101) film at +1% biaxial strain", "wanted": "its permittivity, soft modes and gap, as a capacitor's dielectric", "series": ["rutile TiO₂ with 2 Al for Ti and 1 O vacancy in 16 formula units, in the lowest arrangement found, as a (hkl) film at +1% biaxial strain: the film's plane changes", "rutile TiO₂ with 2 Al for Ti and 1 O vacancy in 16 formula units, in the lowest arrangement found, as a (101) film under biaxial strain: the strain changes", "rutile TiO₂ with n times 2 Al for Ti and 1 O vacancy, in the lowest arrangement found, as a (101) film at +1% biaxial strain: the share changes"], "method": "Plane-wave PAW DFT in VASP 6.6.1 (a patched build, r10), at 0 K and without spin, in a neutral periodic cell, Ti₁₄Al₂O₃₁. It has a cutoff of 600 eV, mostly the GW potentials, a correction for Pulay stress, and 8 k-points, moved a quarter of a step off Γ. The learned potential PET-MAD relaxed all 44 distinct arrangements of the added and missing atoms, and the film keeps the stress-free cell's. It then searched for distortions from 33 shaken starts, and PBEsol relaxed its lowest 2 minima and went on from the lowest. The arrangements had two searches, of which the second and longer favoured symmetric ones, and replaced the first only if PBEsol put it 3 meV per formula unit lower. Each functional relaxed the atoms and the lattice itself, and went on downhill wherever a vibration at Γ was unstable, alone or with a strain, whose stiffness was taken from the learned potential. So only distortions with this cell's period were tried. The film is a bulk cell with no surfaces, which can stretch and shear out of its plane. Its strain is counted from the stress-free cell's lattice in the same functional, with the shear that its dopants' order gives it, and is positive in tension. Force constants are by central differences: along all 138 directions in PBEsol, and along the soft and polar ones (18 in r²SCAN+rVV10 and 20 in the LDA) in the others, with PBEsol's between the rest. Optical permittivities and Born charges are by perturbation theory, which VASP doesn't have for meta-GGAs. So each permittivity that is labelled r²SCAN+rVV10 has that functional's structure and forces, but PBEsol's optical part and Born charges on that structure. For fields of 1 MV/cm, the atoms are relaxed at fixed strain under the field's forces on their zero-field Born charges, with the symmetry that the field leaves. Gaps are on a finer mesh through Γ. A hybrid's is for the r²SCAN+rVV10 structure, as PBEsol's gap there plus the hybrid's change from it on a coarse mesh. The dielectric-dependent hybrid is PBE0 with its share of exact exchange set to 1 over PBEsol's mean optical permittivity there.", "definitions": "Permittivities are relative and at fixed strain, for one domain with classical ions at 0 K, and have no part from moving walls, hopping defects or carriers. a, b and c are the conventional axes of the ideal rutile structure, as this cell deforms them. Where it shears them, values along a, b and c are along the three perpendicular directions that lie nearest to them. A mean is a third of the trace. A numerical range is for every force constant being 0.1 eV/Å² stiffer or softer, and a permittivity is given as over a value where a direction that carries a dipole is too flat to resolve. The permittivity between two fields is the change in electric displacement over the change in field, each applied to the relaxed cell. An axis's soft mode is the lowest transverse vibration that gives at least a tenth of the ions' permittivity along it, or else the one that gives most. Where several give about a tenth, a slight change in the forces can change which that is. Even with no strain, a film's plane can split equal vibrations, and so their share. A negative frequency is an imaginary one. A polar distortion is one that allows a polarisation which the ions on their ideal sites wouldn't, and may be only a dopant's off-centring. Shifts are from the nearest ideal sites, less the anions' mean shift. Their polarisation has no part from the electrons, and includes that of the atoms that move around a dopant or vacancy, which isn't ferroelectricity. Space groups hold within 0.012 Å, and coordinations are Hoppe's effective ones. A cell's framework is the bonds of the cations on Ti's sites, up to 1.3 times each one's mean length. The cell counts as its phase while it keeps most of the ideal framework's bonds, gains few others, and keeps roughly its shape, so it may be tilted, distorted, or rebuilt around a dopant.", "known_errors": ["Against measurements, where the first method is judged by marks that were set beforehand. In these checks alone, a cell with any polar distortion counts as having a 1/ε of 0, since none of the measured crystals is ferroelectric.", "1/ε of rutile, anatase, SnO₂ and GeO₂ at room temperature, in r²SCAN+rVV10, PBEsol and the LDA: 7 values are off by a mean 27%, 31% and 21%, or with signs −23%, −31% and −19% (mark 20%). That misses.", "1/ε of rutile, titanates and BaZrO₃ under 50 K, in r²SCAN+rVV10, PBEsol and the LDA: 6 values are off by a mean 32%, 49% and 31%, or with signs −27%, −49% and −2.7% (mark 20%). That misses.", "1/ε between undoped oxides or their axes, in r²SCAN+rVV10, PBEsol and the LDA: 20 changes are off by 23%, 24% and 26% of their mean size (mark 50%); the sign is right in 20, 20 and 20 of 20 (mark 80%). That passes. Scored again afterwards, with each polar cell's own permittivity: 20 changes are off by 24%, 26% and 26% of their mean size; the sign is right in 20, 19 and 20 of 20.", "1/ε with doping or alloying, in rutile, perovskites and MgO, where Al in rutile has only a sign, in r²SCAN+rVV10, PBEsol and the LDA: 7 changes are off by 132%, 122% and 136% of their mean size (mark 50%); the sign is right in 8, 5 and 7 of 10 (mark 80%). That misses. Scored again afterwards, with each polar cell's own permittivity: 7 changes are off by 62%, 72% and 63% of their mean size; the sign is right in 8, 6 and 7 of 10.", "Anatase's soft mode under strain, with no measurement on strained rutile, in r²SCAN+rVV10, PBEsol and the LDA: 3 changes are off by 113%, 121% and 62% of their mean size (mark 50%); the sign is right in 3, 3 and 3 of 3 (mark 100%). That misses.", "SrTiO₃'s permittivity between ±1 MV/cm at room temperature, from a fit that is probably extrapolated, and which of two directions in rutile a field lowers more, in r²SCAN+rVV10, PBEsol and the LDA: 1 value is off by 39%, 54% and 17%, or with signs 39%, 54% and 17% (mark 30%); the sign is right in 1, 1 and 1 of 1 (mark 100%). That misses.", "Undoped oxides' soft modes at room temperature, in r²SCAN+rVV10, PBEsol and the LDA: 11 values are off by a mean 17%, 27% and 15%, or with signs −14%, −27% and −9% (mark 15%). That misses.", "Lattice constants from rutile to RuO₂, IrO₂ and SnO₂, in r²SCAN+rVV10, PBEsol and the LDA: 6 changes are off by 10%, 17% and 16% of their mean size (mark 20%); the sign is right in 6, 6 and 6 of 6 (mark 100%). That passes.", "Undoped oxides' lattice constants at room temperature, in r²SCAN+rVV10, PBEsol and the LDA: 12 values are off by a mean 0.2%, 0.3% and 1.2%, or with signs −0.2%, −0.3% and −1.2% (mark 0.5%). That passes.", "Undoped oxides' optical permittivity, which for the first method is PBEsol's on its structure, in r²SCAN+rVV10, PBEsol and the LDA: 7 values are off by a mean 15%, 16% and 15%, or with signs 15%, 16% and 15% (mark 10%). That misses.", "Undoped oxides' gaps, mostly optical ones, in HSE06, the dielectric-dependent hybrid, r²SCAN+rVV10, PBEsol and the LDA: 18 values are off by a mean 8%, 6%, 29%, 42% and 40%, or with signs −2.6%, 3.0%, −29%, −42% and −40% (mark 10%); 11 changes are off by 38%, 20%, 38%, 48% and 43% of their mean size (mark 50%); the sign is right in 10, 11, 10, 9 and 10 of 11 (mark 80%). That passes.", "Undoped rutile TiO₂ is much too soft here. Its permittivity in r²SCAN+rVV10 is about 270 along a and 440 along c, against a measured 90 and 167 at room temperature, and 115 and 251 at 4 K (Samara and Peercy). So it probably turns polar too readily with strain or dopants. In PBEsol even the stress-free crystal distorts, by its vibration at (½, ½, ¼), which the real one doesn't.", "A ferroelectric cell's permittivity is that of one frozen domain. So a dopant or strain that makes it more polar can lower it here, and yet raise it at room temperature, by bringing the Curie point nearer. No such permittivity has a check against measurements.", "A finer k-mesh moved a soft mode's force constant by up to 0.1 eV/Å² in rutile, anatase and SrTiO₃, which is about 3% of a permittivity of 100, and 30% of one of 1,000. Equivalent axes can differ by as much. Four cases were repeated whole on finer meshes, which moved their gaps by under 1%.", "In the first 63 repeats in Quantum ESPRESSO, with other potentials, PBEsol's 1/ε differed by a median 3%. Soft crystals differed more: KTaO₃'s permittivity was about 330 here and 2,500 there, and BaO's 109 and 75.", "A doped cell is one arrangement, and not an average over them. So the arrangement, and the cell's shape, can decide the sign of a change, and of a trend with the share.", "The learned potential slightly favours polar forms. Of the first 135 cells that were searched again from another seed, two ended lower, by 1 and 4 meV per formula unit. "], "doubts": ["Some of these results are doubtful; see the notes after them."], "static_permittivity_along_a_b_c": {"r²SCAN+rVV10": [109, 113, 376], "PBEsol": [109, 114, 158], "LDA": [128, 124, 1210]}, "principal_static_permittivities": {"r²SCAN+rVV10": [70.0, 151, 377], "PBEsol": [77.7, 112, 190], "LDA": [66.1, 157, 1240]}, "optical_permittivity_along_a_b_c": {"PBEsol on the r²SCAN+rVV10 structure": [6.13, 6.16, 7.63], "PBEsol": [6.06, 6.08, 7.45], "LDA": [6.2, 6.23, 7.72]}, "normal to the film": {"static_permittivity's_numerical_range": {"r²SCAN+rVV10": [258, 349], "PBEsol": [152, 178], "LDA": [510, 1680]}, "permittivity_between_fields_of_±1_MV_per_cm": {"r²SCAN+rVV10": 202, "PBEsol": 243, "LDA": 192}, "polarisation_gained_in_each_field_uC_per_cm2": {"r²SCAN+rVV10": [12.44, 23.17], "PBEsol": [9.24, 33.58], "LDA": [14.95, 18.86]}, "energy_stored_in_each_field_J_per_cm3": {"r²SCAN+rVV10": [5.08, 5.31], "PBEsol": [4.06, 4.4], "LDA": [5.53, 5.54]}}, "soft_mode_along_a_b_c_per_cm": {"r²SCAN+rVV10": [68, 68, 61], "PBEsol": [72, 72, 72], "LDA": [35, 56, 35]}, "its_share_of_the_ions'_permittivity": {"r²SCAN+rVV10": [0.12, 0.13, 0.68], "PBEsol": [0.43, 0.46, 0.19], "LDA": [0.17, 0.15, 0.93]}, "the_cell's_lowest_and_highest_optical_vibration_per_cm": {"PBEsol": [72, 874]}, "gap_eV": {"r²SCAN+rVV10": 2.33, "PBEsol": 2.05, "LDA": 1.92, "HSE06": 3.52, "dielectric-dependent hybrid": 3.34}, "dielectric-dependent_hybrid's_share_of_exact_exchange": 0.151, "space_group": {"r²SCAN+rVV10": "P1, whose arrangement is itself polar", "PBEsol": "P1, whose arrangement is itself polar", "LDA": "P1, whose arrangement is itself polar"}, "a_b_c_A": {"r²SCAN+rVV10": [4.593, 4.614, 2.934], "PBEsol": [4.605, 4.626, 2.927], "LDA": [4.56, 4.582, 2.905]}, "angles_deg": {"r²SCAN+rVV10": [90.0, 90.9, 88.9], "PBEsol": [90.0, 90.9, 88.9], "LDA": [90.0, 90.9, 88.9]}, "volume_per_formula_unit_A3": {"r²SCAN+rVV10": 31.09, "PBEsol": 31.17, "LDA": 30.34}, "mean_polar_shift_of_Ti_along_a_b_c_A": {"r²SCAN+rVV10": [0.029, 0.031, 0.022], "PBEsol": [0.028, 0.031, 0.049], "LDA": [0.034, 0.035, 0.007]}, "as_a_film": {"normal_along_a_b_c": [0.54, -0.01, 0.84], "mean_stress_in_the_plane_GPa": {"r²SCAN+rVV10": 3.3, "PBEsol": 3.0, "LDA": 3.4}, "energy_over_the_stress-free_cell_meV_per_formula_unit": {"r²SCAN+rVV10": 6.7, "PBEsol": 5.9, "LDA": 6.6}}, "what_explains_them_in_r²SCAN+rVV10": {"by_element": {"Al": {"mean_bond_A": 1.908, "shortest_bond_A": 1.86, "coordination": 5.9, "largest_shift_A": 0.08, "mean_PBEsol_born_charge_along_a_b_c_e": [3.91, 3.92, 3.48]}, "Ti": {"mean_bond_A": 1.939, "shortest_bond_A": 1.746, "coordination": 5.5, "largest_shift_A": 0.39, "mean_PBEsol_born_charge_along_a_b_c_e": [5.39, 5.43, 7.08]}, "O": {"largest_shift_A": 0.17, "mean_PBEsol_born_charge_along_a_b_c_e": [-2.69, -2.7, -3.42]}}, "framework's_bonds": {"ideal": 93, "lost": 0, "new": 0}, "cations_on_the_sites_beside_each_anion_vacancy": ["Ti Ti Ti"], "valence_edge": {"over_the_mean_potential_at_the_oxygen_cores_eV": 122.71, "elements'_shares": {"O": 0.98}}, "conduction_edge": {"over_the_mean_potential_at_the_oxygen_cores_eV": 125.05, "elements'_shares": {"Ti": 0.95, "O": 0.05}}}, "changes": {"from": "rutile TiO₂ with 2 Al for Ti and 1 O vacancy in 16 formula units, in the lowest arrangement found, as a (101) film at 0% biaxial strain", "1000 over the static permittivity normal to the film": {"r²SCAN+rVV10": 1.9, "PBEsol": 2.1, "LDA": -1.7, "methods_agree_on_the_sign": "no"}, "1000 over the mean static permittivity": {"r²SCAN+rVV10": 2.3, "PBEsol": 2.1, "LDA": -3.0, "methods_agree_on_the_sign": "no"}, "the permittivity between fields of ±1 MV/cm normal to the film": {"r²SCAN+rVV10": 15.0, "PBEsol": 8.0, "LDA": 17.0, "methods_agree_on_the_sign": "yes"}, "the gap, in eV": {"r²SCAN+rVV10": 0.02, "PBEsol": 0.04, "LDA": -0.01, "HSE06": 0.01, "dielectric-dependent hybrid": 0.04, "methods_agree_on_the_sign": "too close to tell"}}, "r²SCAN+rVV10_structure": {"cell_A": [[4.595, 4.66, 5.833], [4.679, 4.657, -5.904], [-4.507, 4.568, -5.833]], "fractional_positions": {"Al": "0.1227 0.3662 0.0003; 0.3658 0.1242 0.0001", "Ti": "0.0105 0.0111 0.0000; 0.1222 0.8719 0.4960; 0.0043 0.4869 0.5105; 0.3717 0.6225 0.4956; 0.2491 0.2424 0.4994; 0.6265 0.3681 0.5040; 0.4943 0.9968 0.4907; 0.8759 0.1181 0.5044; 0.2722 0.7627 0.0001; 0.6308 0.9177 0.9998; 0.4703 0.4716 0.9997; 0.9151 0.6313 0.0001; 0.7616 0.2718 0.0001; 0.7496 0.7420 0.5007", "O": "0.0953 0.0962 0.4989; 0.2203 0.2744 0.6988; 0.4710 0.0228 0.7012; 0.0208 0.4739 0.2988; 0.1141 0.5895 0.9993; 0.2739 0.2219 0.3016; 0.1499 0.1507 0.0009; 0.3355 0.3373 0.9989; 0.5877 0.1161 0.9988; 0.0292 0.9684 0.8067; 0.2895 0.7217 0.8072; 0.1511 0.6506 0.5023; 0.3419 0.8493 0.4926; 0.5291 0.4822 0.8072; 0.2208 0.7753 0.1934; 0.4001 0.4018 0.5000; 0.5955 0.5960 0.4994; 0.7750 0.2222 0.8066; 0.4818 0.5301 0.1923; 0.6497 0.1521 0.4996; 0.8488 0.3425 0.5057; 0.7194 0.2885 0.1929; 0.9663 0.0288 0.1935; 0.7196 0.7720 0.7018; 0.9703 0.5238 0.6984; 0.5233 0.9731 0.3012; 0.4044 0.9107 0.0005; 0.7707 0.7235 0.2982; 0.8399 0.8411 0.9990; 0.9093 0.4050 0.0012; 0.9005 0.9007 0.5017"}}, "notes_on_the_results": {"doubts": ["In the LDA a vibration that carries a dipole is so soft that the static permittivity normal to the film is uncertain by more than 20%.", "The functionals differ more than twofold on the static permittivity normal to the film.", "The dopants have one of several orientations to the film, the same at every strain. In the stress-free cell, PBEsol's permittivity is 254 normal to this plane, and 218 to 254 over the planes that are equivalent without dopants or distortions.", "In r²SCAN+rVV10 and PBEsol a field of 1 MV/cm seems to switch the cell to another polarisation or form, which may even lie slightly lower, so the permittivity between the fields includes that jump, and may not be reversible.", "In r²SCAN+rVV10, PBEsol and the LDA the cell is polar, so its permittivity may be a frozen ferroelectric's, and far from that at room temperature."]}, "run_times": ["a search with the learned potential PET-MAD, 2 runs (47 atoms): 143 to 302 s each on 16 vCPUs (AMD EPYC, Intel Xeon).", "a search with the learned potential PET-MAD (47 atoms): 489 s on 32 vCPUs (AMD EPYC).", "PBEsol relaxation in VASP, 8 runs (47 atoms): 439 to 1,021 s each on 32 vCPUs (AMD EPYC, Intel Xeon).", "PBEsol forces on displaced atoms in VASP, 36 runs (47 atoms): 895 to 3,347 s each on 32 vCPUs (AMD EPYC, Intel Xeon).", "r²SCAN+rVV10 relaxation in VASP, 4 runs (47 atoms): 1,248 to 1,825 s each on 32 vCPUs (AMD EPYC, Intel Xeon).", "PBEsol permittivity and Born charges by perturbation theory in VASP, 3 runs (47 atoms): 2,963 to 4,740 s each on 32 vCPUs (AMD EPYC, Intel Xeon).", "r²SCAN+rVV10 forces on displaced atoms in VASP, 17 runs (47 atoms): 864 to 2,061 s each on 32 vCPUs (AMD EPYC, Intel Xeon).", "r²SCAN+rVV10 relaxation under constant forces in VASP, 7 runs (47 atoms): 932 to 2,790 s each on 32 vCPUs (AMD EPYC, Intel Xeon).", "r²SCAN+rVV10 levels on a fine mesh in VASP (47 atoms): 1,464 s on 32 vCPUs (AMD EPYC).", "PBEsol relaxation under constant forces in VASP, 2 runs (47 atoms): 704 to 1,226 s each on 32 vCPUs (AMD EPYC, Intel Xeon).", "PBEsol levels on a fine mesh in VASP, 3 runs (47 atoms): 413 to 510 s each on 32 vCPUs (AMD EPYC, Intel Xeon).", "LDA relaxation in VASP, 2 runs (47 atoms): 993 to 1,133 s each on 32 vCPUs (AMD EPYC).", "LDA forces on displaced atoms in VASP, 7 runs (47 atoms): 435 to 1,597 s each on 32 vCPUs (AMD EPYC, Intel Xeon).", "LDA permittivity and Born charges by perturbation theory in VASP (47 atoms): 2,087 s on 32 vCPUs (AMD EPYC).", "LDA relaxation under constant forces in VASP, 3 runs (47 atoms): 311 to 1,224 s each on 32 vCPUs (AMD EPYC).", "LDA levels on a fine mesh in VASP (47 atoms): 815 s on 32 vCPUs (AMD EPYC).", "HSE06 single point in VASP, 2 runs (47 atoms): 1,633 to 1,759 s each on 32 vCPUs (AMD EPYC).", "dielectric-dependent hybrid single point in VASP (47 atoms): 1,451 s on 32 vCPUs (AMD EPYC)."]}